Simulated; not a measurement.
{"formula": "Ra3Nb2VO9", "space_group": "P-3m1", "property": "magnetic ordering temperature, exchange couplings and magnons", "method": {"name": "r²SCAN linear response, with a classical Monte Carlo", "program": "The DFT code and UppASD 6.0.2", "known_error": "On insulators it came within a fifth of the measured ordering temperature for 10 of 16 in our first test, but within a quarter for only 3 of 11 in a second, where it gave 0.5 to 5 times the measured one."}, "notes": ["These values belong to the calculated collinear order, which may well not be the real one, and another order would have others.", "The spins are turned slightly, with all the electrons free to relax, and the energy is mapped on E = −Σ J e·e over pairs of unit vectors, so a positive J favours parallel spins.", "The response is on a k-mesh of 80 points, with 312 empty bands and a smearing of 0.05 eV.", "The response leaves out the U with which the crystal was relaxed.", "The model leaves out anisotropy, which can hold a collinear order against a small gain.", "The Curie–Weiss temperature is much rougher than an ordering temperature, and can have the wrong sign where couplings compete.", "A coupling's neighbours are the number of such pairs that an atom of its first site has, on average.", "With the same couplings, quantum spins S would have mean-field and Curie–Weiss temperatures (S + 1)/S times as large as these classical ones.", "The values leave out spin–orbit coupling.", "The remaining notes are on the crystal's structure and ground state.", "Nearly all the compounds of Ra from which the hull is built are copies of like elements' compounds, so a missing competing phase is likelier than usual.", "In our tests on oxides, the gap in r²SCAN with a U missed measured ones by 0.5 eV on average, and was about as often too wide as too narrow.", "r²SCAN+U can choose the wrong magnetic order, or give one to a crystal that really has none."], "caution": "Some of these results are doubtful; see the notes after them.", "values": {"neel_temperature_K": null, "mean_field_temperature_K": null, "curie_weiss_temperature_K": -283, "model_keeps_the_order": false, "magnon_bandwidth_meV": null, "mean_spins_with_what_they_induce_μB": {"V": 2.89}, "chief_couplings": [{"pair": "V–V", "distance_Å": 5.86, "neighbours": 6, "spins": "67% opposed", "J_meV": -11.1}, {"pair": "V–V", "distance_Å": 9.28, "neighbours": 12, "spins": "67% opposed", "J_meV": -0.8}, {"pair": "V–V", "distance_Å": 10.15, "neighbours": 6, "spins": "67% opposed", "J_meV": -0.14}]}, "structure": {"cell": {"a": 5.86, "c": 7.191}, "sites": [["Ra", "1a", 0, 0, 0], ["Ra", "2d", "1/3", "2/3", 0.3341], ["Nb", "2d", "1/3", "2/3", 0.8235], ["V", "1b", 0, 0, 0.5], ["O", "3e", 0.5, 0, 0], ["O", "6i", 0.173, 0.827, 0.6756]], "relaxed_in": "r²SCAN+U (U = 1 eV on V)", "starting_structure": "a guess, made by putting other elements into another crystal's structure, with its cell estimated from like compounds, by learned potentials and a fit to DFT's volumes"}, "ground_state": {"method": "r²SCAN+U", "program": "dft", "energy_above_hull_meV_per_atom": 0, "magnetic_order": "antiferromagnetic"}, "notes_on_the_results": {"notes": ["In this calculation it is an insulator.", "All of one atom's couplings add up to: V +17.1 meV. In such a sum each counts as positive where it favours this order. The model fades them out between 7 and 14 Å, and each sum is of the faded ones, though the chief couplings are given whole. Pairs that the crystal's symmetry relates have different couplings in this order, which no Heisenberg model on a rigid lattice would give. The couplings are therefore averaged, and then add up to: V +25.2 meV. In the model, parallel spins lie 49 meV per spin above this order, with the structure held.", "Cooled in UppASD, the model ends in a spiral or canted state, 5.4 meV per spin below this order. That gain is 30.2% of the cooled state's energy. In that state the V–V pairs at 5.86 Å that are parallel in this order have a mean cosine of −0.50, and the V–V pairs at 5.86 Å that are opposed in this order have a mean cosine of −0.50. That is for the averaged couplings. With those that were calculated, a small turn lowers this order's energy markedly, so a canted state or another order may lie lower.", "In a classical Monte Carlo (UppASD) the cooled state orders at 66 K, against 140 K in mean field. Since that state isn't the collinear order that was calculated, neither of its temperatures is given as a value. Couplings from small turns may not hold so far from the calculated order, so they suggest only that turning some spins would lower it.", "The remaining notes are on the crystal's structure and ground state.", "A non-collinear magnetic order, of which none was calculated, is likely to be lower."]}, "run_times": {"this_property": ["r²SCAN single point (30 atoms, 36 k-points, spin-polarised, light settings): 41 s on 16 vCPUs (Intel Xeon).", "r²SCAN single point with exchange couplings (30 atoms, 80 k-points, spin-polarised): 14 min on 16 vCPUs (Intel Xeon).", "UppASD, classical Heisenberg Monte Carlo temperature scan with the model's ground state (2 spins and 56 couplings per cell, supercells of some thousands of spins): 35 s on 16 vCPUs (AMD EPYC).", "Together these used 4.0 vCPU-hours."]}}